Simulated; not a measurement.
{"film": "CuAl2", "face": "θ-CuAl₂(101)", "precursor": "Cu(hfac)(vtms)", "co_reactants": ["Al(CH3)3", "H2"], "abbreviations": {"vtms": "vinyltrimethylsilane, SiC5H12", "Hhfac": "hexafluoroacetylacetone (enol), C5H2O2F6", "hfac": "hexafluoroacetylacetonate, C5HO2F6"}, "about": "A calculated cycle of thermal atomic layer deposition (ALD), in growth on one face of the film itself, so it says nothing of nucleation on another material. Its values are calculated, and use a measurement only where they say so. The precursor and the process may never have been tried, and volatility wasn't calculated. * marks an adsorbed species, (g) a gas and (s) a solid. Formulas show which atoms are joined, and no multiple bonds.", "caveat": "In rev-vdW-DF2's tests of this slab with Cl, CO and an adatom, a finer k-mesh than the energies' moved an energy of adsorption by up to 0.03 eV (2.5%), a wider cell (where the site was the same) by 0.01 eV (1.1%), and more held layers by 0.11 eV (10.4%), where the percentages are of those energies' mean size. By rev-vdW-DF2's static energies this ending would take up more Al even at the film's Al-poor limit, so a lone fragment here binds to a face that would probably be partly covered. The film is taken to be this form of the crystal, though it may grow in another, or be amorphous.", "series": ["Thermal ALD on θ-CuAl₂(101) with Al(CH3)3 and then H2, in which the metal's precursor changes", "Thermal ALD on θ-CuAl₂(101) from Cu(hfac)(vtms), in which the co-reactant changes", "Thermal ALD from Cu(hfac)(vtms) and Al(CH3)3 and then H2, in which the film or its face changes"], "conditions": "Cu(hfac)(vtms) at 10 Pa for 2 s, then Al(CH3)3 at 100 Pa for 10 s, then H2 at 100 Pa for 10 s, each followed by 5 s in vacuum. Single Al(CH3)3 units are in equilibrium with larger molecules, which are taken to land as such units with no barrier.", "method": {"slab": "The slab was cut from the crystal at rev-vdW-DF2's lattice (a = 6.044, c = 4.870 Å), and is 6.3 Å thick, with its lowest 42% of atoms held and Al and Cu outermost. In rev-vdW-DF2 its surface energy is 20% above that of the lowest face that was tried, (001), at chemical potentials midway between those of the film's equilibria with its two neighbouring solids.", "dft": "Plane-wave PAW DFT in our DFT code. Each adsorbed fragment and each step was calculated alone on a slab about 11 to 14 Å wide. Learned potentials proposed poses and paths, and rev-vdW-DF2 gave the structures and the adsorbates' harmonic vibrations. r²SCAN+rVV10, optB88-vdW and RPBE are single points on those. optB88-vdW is close kin to rev-vdW-DF2, so their agreement shows little. RPBE has no dispersion, and can leave a molecule unbound on those structures, which acts as a false barrier to its landing, so its kinetics means little for bulky precursors.", "network": "The steps were listed by rule: the loss of each ligand, the scissions of small fragments, chosen transfers of H and of ligands, and the ways to volatile products. A step outside that list may be faster. A metal complex or silane that any of our cycles doses is taken only in the pose in which it lands, even where a step makes it on the face. Some have a form that is lower by 0.2 to about 2 eV, so such a step can be far too slow. A larger ligand breaks down only by the one or two routes that a rough search with the learned potential PET-MAD found easiest, and takes H in one order. That choice matters: for one Ru precursor, adding other cycles' carbon fragments cut the growth 7 to 600 times, and the precursor's own deposition thousands of times. The co-reactant by itself runs on all this cycle's steps, which depend on the precursor's ligands, so its own deposit, and whether growth counts as self-limited, can differ greatly between cycles on one face.", "rates": "Harmonic transition-state theory, on the adsorbates' own modes less a saddle's lowest, with those under 50 cm⁻¹ raised to that, and ideal gases with their full entropy. There's no tunnelling, and equivalent paths count once. Diffusion and a molecule's landing in its adsorbed state are assumed to have no barrier. An atom joins or leaves a solid, with no barrier, as a bare adatom. On a flat face a lone one usually lies well above the solid, so the last ligand may leave more easily at a real step or island. A metal atom can also do so with one of the face's O, as at a kink, and in a further run with one halogen. Either can give etching, which may or may not be real. Where DFT's layers of a compound film's own elements, or of Al or Zn, gather into islands, atoms also pass straight between those and the solids, which can speed etching as well as growth, though a step's values are a lone adatom's. Other atoms first have to leave theirs.", "simulation": "Our own mean-field rate equations, with 15 sites a nm² and nothing fitted to measurements, ran from the clean face for up to 100 cycles. Residues can go on building up for thousands, so even a growth that isn't marked as still changing may later fall, or stop. By-products never return, one with a metal, Si or B but no C or H leaves no faster than its vapour pressure in that functional allows (where it isn't also a reactant, and the calculated solids and 100 Pa of O2 can make it up; RPBE's is often many powers of ten above the others', and can give false etching), and the face keeps its structure. In a cycle, residues stay on top and block the face, and a solid that their chemical potentials favour is only noted. The precursor was also run by itself, on the steps that all its cycles on this face share, and once more with its metal's carbides, nitrides, oxides and phosphides free to grow and one atomic layer of the film within reach. Any carbon of its own can also become graphite, with no barrier, in a third such run, and in no other. In those three its own O, and its N except on a nitride, are crowded as its other fragments are. No other solid has a surface of its own, so the model can miss the growth of an oxide that ends a real window. The cycles ended sooner only where they repeated exactly, or were very slow to integrate. Any others are marked as still changing if their deposit varied by over 5% plus 0.005 atoms a nm² in the last 30, unless they swing. A swing's mean can depend on the time steps. The metal and each calculated compound of the film's two elements can grow, with no barrier to nucleation or to mixing, though a bare metal atom reaches a compound only through its pure solid, and one atomic layer of the earlier film can react in each cycle, or in the whole of a reactant's run by itself. Many windows rest on that depth. Bare foreign adatoms that are under 1e-20 a site name no solid, unless the face also holds islands of them, or bare carbon chains.", "crowding": "A fragment's binding weakens as in DFT's layers of it, or of one with the same two or more atoms other than H, and steeply beyond the densest, which a small cell can make too sharp for a large ligand. Any other, and NH3, is raised by the layer's spreading pressure times its van der Waals footprint, and if it's volatile by at most its binding. Any attraction in DFT's layers is left out, unless single atoms gather into islands. A gas with a calculated vapour pressure counts as volatile above 1e-4 Pa, a sharp switch that can itself start or stop the growth. Only this cycle's own layers lend their curves, so another cycle on this face may crowd the same fragment differently. A molecule that may lie on top of the layer takes almost no room, so one that evaporates slowly can pile up past a layer. A metal complex's saddle is raised as its reactants are, and any other by the mean of its two sides. There are no hydrogen bonds between unlike species, so NH3 and H2O are hindered too much. In 5678 of our rev-vdW-DF2 calculations of a fragment or a saddle in a layer of another, made after this rule was chosen, the mean rise was 0.52 eV, and 0.80 eV by this rule, whose mean error was 0.50 eV (77% of the rises' mean size). 40% of those layers were of O, CO, Cl or F, and 75% on pure metals. A full layer can jam, since a step's products need their whole size in it, which can give a false lack of growth. Growth can be very sensitive to those sizes: making one residue 7% smaller cut one cycle's a hundredfold, and giving fragments that differ only in H their own sizes, in place of one, moved some onsets by over 200 K, in several functionals alike. The model also assumes that H crowds only H, that bare metal atoms crowd only each other, that a co-reactant's own O, N, halogen, Si, B, Al or Zn species crowd only each other (but for O beside a halide or oxide precursor), and that all the rest crowd each other. In DFT's layers those groups do crowd each other. The assumption stands in for a real layer's defects and for reactions on top of it, so the groups' amounts can add up to more than a real face holds. One further run has a single group. Where a layer was calculated in two cells, and its lone fragment binds more strongly in the wider one than in the narrower, that gain is left out, as is any smaller repulsion."}, "checks_against_measurements": ["This model missed our pass mark against published processes (70% of each outcome right, and temperatures within 50 K, better than guessing their median and 75% in order). So did an earlier version, whose cases guided its changes. It ran at its own doses, on flat faces, and is fitted to no case, but wasn't built blind to any. Growth counted, self-limited or not, at any temperature that the paper tried, unless one foreign solid stayed favoured. The figures are rev-vdW-DF2's. Its new cases are too few for a pass. Of 6 processes that grew the metal, it grew it in 3, but all of those are just old cases with one more dose. In 6 that grew an oxide or a nitride, it grew no metal, but nothing else either. For 7 precursors, its temperatures of decomposition were a mean 219 K from the published ones (42% of the absolute temperature; +162 K with its sign), or 120 K (23%; +40 K) if their carbon can become graphite, against 85 K for guessing their median. Many of the published ones are only upper bounds, and one is disputed. On the old cases, which are no test of the changes, it grew the metal in 19 of the 24 that did (RPBE in 4, and rev-vdW-DF2 in 2 if every adsorbate crowds every other), and wrongly in 3 of the 11 that didn't. It was off by 78 K (16%; +58 K) in 18 lowest reported temperatures of growth, against 47 K for guessing, and by 267 K (50%; +255 K) in 8 of decomposition, or 126 K (24%; +37 K) with graphite, against 86 K. Temperatures outside 50 to 650 °C count as those ends, and without graphite 9 of the 15 precursors didn't decompose below 650 °C. Most of the processes that grew the metal burn the ligands of Ru, Rh or Ir, and none confirms the model's growth from a chloride, or of a silicide or an aluminide.", "The model also missed our pass mark on published processes for Co, Cu, Ni, Pt, W and four nitrides, with no silicide or aluminide among them. They were listed beforehand, but the model was then changed after runs on closely related cycles, and a few weren't calculated. In rev-vdW-DF2 it grew the metal in 13 of 15 that did (7 if every adsorbate crowds every other, and 4 in RPBE), though two of those were only a Cu precursor's own decomposition. The count stayed at 13 until more of nitrogen's steps were added, which made it 14, but that came after these results had been seen, so the gain is no test. It grew the metal in just 2 of 12 more that had been set aside as poorer tests. It grew a conducting nitride in 2 of 10 that did, and only from 450 °C. Of 28 that gave an oxide, another nitride or nothing, it wrongly grew the conductor in 11 (4 with that crowding), and nothing in 14. With O₂ or O₃ as the only co-reactant, all 12 processes of Co, Cu, Ni and W really gave oxides, but it gave the metal in 7. It was off by a mean 122 K (23% of the absolute temperature; +89 K with its sign) in 11 lowest reported temperatures of growth, most of all on the nitrides, against 79 K for guessing their median. In 11 temperatures of decomposition, many only bounds and none on Cu or Ni, it was off by 264 K (51%; +264 K), or 135 K (26%; +84 K) with graphite, against 66 K. Those figures count as 650 °C the 2 that didn't grow below that, and the 7 that didn't decompose (1 with graphite).", "Against the tabulated enthalpies of 26 whole reactions of 12 precursors (halides, carbonyls and RuO₄), for each molecule of precursor, the mean absolute error was 1.57 eV (47% of the mean size) in rev-vdW-DF2, 1.59 (47%) in r²SCAN+rVV10, 1.94 (57%) in optB88-vdW and 1.76 (52%) in RPBE. Every one was too far uphill in every method, so the methods' spread doesn't show this error. VASP repeated three of them in all but RPBE, and was a further 0.05 to 0.36 eV uphill (2% to 13% of the error). In rev-vdW-DF2, 93 differences between them of over 0.3 eV (5.1 on average) were 15% off, and 95% had the right sign. So rev-vdW-DF2 missed our pass mark (0.5 eV and 15%). For 3 that burn two precursors' ligands, the mean absolute error was 5.53 eV (8.9% of the mean size) in rev-vdW-DF2, 4.46 (7.1%) in r²SCAN+rVV10, 5.67 (9.1%) in optB88-vdW and 4.88 (7.8%) in RPBE. So rev-vdW-DF2 missed our pass mark (the same).", "Against 15 barriers of small molecules on Ru, Rh, Ir and NiAl, derived from measurements (three are those of functionals that match molecular beams, one of them RPBE), the mean absolute error was 0.41 eV (46% of the mean size) in rev-vdW-DF2, 0.50 (55%) in r²SCAN+rVV10, 0.35 (39%) in optB88-vdW and 0.16 (18%) in RPBE. On average rev-vdW-DF2 put the 7 from the gas 0.56 eV (77%) too low, the 5 splittings on the surface 0.29 eV (31%) too low and the 3 recombinations 0.28 eV (22%) too high. In rev-vdW-DF2, 29 differences between them of over 0.2 eV (0.87 on average) were 58% off, and 86% had the right sign. So rev-vdW-DF2 missed our pass mark (0.2 eV and 25%, with differences under 50% off and 85% right in sign). RPBE met it. Trends between faces are barely tested. No measured case had a halogen, a precursor or a large ligand, or was on Mo or a silicide.", "Against 9 binding energies of H, O and small molecules on Ru, Rh and Ir, derived from measurements, the mean absolute error was 0.33 eV (29% of the mean size) in rev-vdW-DF2, 0.49 (43%) in r²SCAN+rVV10, 0.33 (29%) in optB88-vdW and 0.29 (25%) in RPBE. In rev-vdW-DF2, all of them were too strong. RPBE's error is mostly that of NH₃ and two alkanes, which it binds too weakly or not at all. In rev-vdW-DF2, 7 differences between them of over 0.2 eV (0.61 on average) were 25% off, and 100% had the right sign. So rev-vdW-DF2 missed our pass mark (0.2 eV and 25%, with differences under 50% off and 85% right in sign). Trends between faces are barely tested. No measured case had a halogen, a precursor or a large ligand, or was on Mo or a compound."], "this_network": {"fragments": 112, "steps": {"with a saddle": 145, "with no saddle on their lowest proposed path": 3, "with an estimated top": 1, "dropped, since a fragment of theirs falls apart by itself": 1}, "layers": 17}, "how_steps_are_given": "Each functional's list is the reaction energy and the barrier (electronic, in eV), and log10 of the rate constant per second at 200, 300 and 400 °C. All are for the bare face, and count from reactants that lie apart, so crowding changes them. A rate is the constant times each reactant's coverage, and a landing's is for one site at its dose's pressure. The bonds and the prefactor are rev-vdW-DF2's, and the prefactor goes with the electronic barrier at 300 °C. The lists of fastest steps rank only scissions, chosen transfers and desorption, and not additions or most other reverse steps, which may be faster.", "cycle": {"simulation": "rev-vdW-DF2's at 400 °C", "outcome": "the cycles deposit an excess of the co-reactant's metal, with solid Al2O3 favoured", "route": "A closed route for one unit of film, which doesn't run at any useful rate. It's pieced together from the commonest steps in any of that simulation's cycles, with a preference for taking up a co-reactant and for ordinary by-products. On balance this route takes up no H2.", "net": {"reaction": "Cu(hfac)(vtms)(g) + 3 Al(CH3)3(g) → CuAl2(s) + Al(hfac)(CH3)2(g) + vtms(g) + 7/3 CH3CCH(g) + 35/6 H2(g)", "electronic energy, and free energy at 200, 300 and 400 °C with each gas at 1 bar, in eV": {"rev-vdW-DF2": [4.14, -0.01, -0.67, -1.34], "r²SCAN+rVV10": [4.78, 0.64, -0.02], "optB88-vdW": [4.35, 0.21, -0.45, -1.12], "RPBE": [4.41, 0.27, -0.39, -1.06]}, "by_other_methods": {"about": "Enthalpy at 298 K, partly from measurement. The gases and the solid's free atoms are in each method, in Gaussians, with rev-vdW-DF2's vibrations. The atoms condense by their elements' measured enthalpies of sublimation (CRC Handbook, 2000), and a compound forms from its elements in rev-vdW-DF2. It has no spin–orbit coupling, whose lowering of a heavy atom would put deposition further downhill. No rate or simulation uses it. Against the tabulated enthalpies of 12 reductions of gaseous halides and oxides by H₂, the mean absolute error was 0.46 eV (20% of the mean size) in ωB97M-V, 0.55 (23%) in ωB97M(2) and 0.35 (15%) in CCSD(T). So ωB97M-V missed our pass mark (0.5 eV and 15%). On the 26 reactions by which the slabs' methods were checked, the mean absolute error was 0.72 eV (21% of the mean size) in ωB97M-V, 0.85 (25%) in ωB97M(2) and 0.32 (9.4%) in CCSD(T). On the 3 that burn ligands, the mean absolute error was 1.68 eV (2.7% of the mean size) in ωB97M-V, 1.68 (2.7%) in ωB97M(2) and 0.32 (2.1%) in CCSD(T) (on the 1 that gave a value). No scored case had Rh or Ir.", "enthalpy_at_25_°C_eV": {"CCSD(T)": 3.76, "ωB97M-V": 3.87, "ωB97M(2)": 4.06}}}, "doses": [{"dose": "Cu(hfac)(vtms)", "sum": "Al(s) + Cu(hfac)(vtms)(g) + 2 Al* → CuAl2(s) + Al(hfac)* + vtms(g)", "steps": [{"step": "Cu(hfac)(vtms)(g) → Cu(hfac)(vtms)*", "rev-vdW-DF2": [-2.15, 0.0, 3.6, 3.6, 3.5], "r²SCAN+rVV10": [-2.47, 0.0, 3.6, 3.6, 3.5], "optB88-vdW": [-2.48, 0.0, 3.6, 3.6, 3.5], "RPBE": [-0.21, 0.0, 0.0, -0.2, -0.4]}, {"step": "Cu(hfac)(vtms)* → Cu(vtms)* + hfac*", "rev-vdW-DF2": [-0.94, 0.07, 11.9, 12.1, 12.1], "r²SCAN+rVV10": [-1.11, 0.13, 11.2, 11.5, 11.7], "optB88-vdW": [-0.77, 0.06, 12.0, 12.1, 12.2], "RPBE": [-0.21, 0.0, 13.0, 13.1, 13.1], "bonds_at_the_saddle": "Cu–O 2.63 Å", "log10_prefactor": 12.6}, {"step": "Cu(vtms)* → Cu* + vtms*", "rev-vdW-DF2": [-0.04, 0.39, 8.2, 8.9, 9.4], "r²SCAN+rVV10": [0.06, 0.54, 6.6, 7.6, 8.3], "optB88-vdW": [-0.13, 0.3, 9.2, 9.8, 10.1], "RPBE": [0.0, 0.48, 7.3, 8.1, 8.7], "bonds_at_the_saddle": "Cu–C 3.09 Å", "log10_prefactor": 12.4}, {"step": "vtms* → vtms(g)", "rev-vdW-DF2": [0.89, 0.89, 8.9, 10.5, 11.5], "r²SCAN+rVV10": [1.03, 1.03, 7.4, 9.3, 10.5], "optB88-vdW": [0.98, 0.98, 8.0, 9.7, 10.9], "RPBE": [-0.17, 0.0, 13.0, 13.1, 13.1], "log10_prefactor": 18.3}, {"step": "Al(s) → Al*", "reaction_energy_eV": {"rev-vdW-DF2": 0.02, "r²SCAN+rVV10": -0.05, "optB88-vdW": 0.02, "RPBE": 0.04}}, {"step": "Al* + hfac* → Al(hfac)*", "rev-vdW-DF2": [-0.46, 0.84, 5.2, 6.8, 7.9], "r²SCAN+rVV10": [-0.42, 0.98, 3.7, 5.6, 6.9], "optB88-vdW": [-0.48, 0.83, 5.3, 6.9, 8.0], "RPBE": [-0.91, 0.09, 13.0, 13.1, 13.1], "bonds_at_the_saddle": "Al–O 2.29 Å", "log10_prefactor": 14.2}, {"step": "Cu* → Cu(s)", "reaction_energy_eV": {"rev-vdW-DF2": 0.0, "r²SCAN+rVV10": 0.02, "optB88-vdW": -0.02, "RPBE": 0.13}}, {"step": "3 Cu(s) + Al* → Cu3Al(s)", "times": "1/3", "reaction_energy_eV": {"rev-vdW-DF2": -0.78, "r²SCAN+rVV10": -0.77, "optB88-vdW": -0.75, "RPBE": -0.78}}, {"step": "2/7 Cu3Al(s) + Al* → 3/7 Cu2Al3(s)", "times": "7/6", "reaction_energy_eV": {"rev-vdW-DF2": -0.16, "r²SCAN+rVV10": -0.12, "optB88-vdW": -0.2, "RPBE": -0.16}}, {"step": "Cu2Al3(s) + Al* → 2 CuAl2(s)", "times": "1/2", "reaction_energy_eV": {"rev-vdW-DF2": -0.18, "r²SCAN+rVV10": 0.04, "optB88-vdW": -0.13, "RPBE": -0.19}}]}, {"dose": "Al(CH3)3", "sum": "4 Al(s) + Al(hfac)* + 3 Al(CH3)3(g) → Al(hfac)(CH3)2(g) + 7 Al(CH3)*", "steps": [{"step": "Al(CH3)3(g) → Al(CH3)3*", "times": "3", "rev-vdW-DF2": [-0.87, 0.0, 5.0, 4.9, 4.9], "r²SCAN+rVV10": [-1.08, 0.0, 5.0, 4.9, 4.9], "optB88-vdW": [-0.9, 0.0, 5.0, 4.9, 4.9], "RPBE": [-0.03, 0.0, 0.4, 0.5, 0.7]}, {"step": "Al(CH3)3* → Al(CH3)2* + CH3*, with no saddle by assumption", "times": "3", "note": "Many starts of Al(CH3)3* fell apart as they relaxed on the learned potential PET-MAD, so the simulation lets it split and rejoin with no saddle, beside any path that has one. DFT didn't test that.", "reaction_energy_eV": {"rev-vdW-DF2": -0.31, "r²SCAN+rVV10": -0.38, "optB88-vdW": -0.32, "RPBE": -0.43}}, {"step": "Al(CH3)2* → Al(CH3)* + CH3*", "times": "3", "rev-vdW-DF2": [-0.08, 0.5, 6.3, 7.2, 7.9], "r²SCAN+rVV10": [-0.24, 0.32, 8.2, 8.8, 9.2], "optB88-vdW": [0.03, 0.57, 5.5, 6.6, 7.3], "RPBE": [-0.09, 0.63, 5.0, 6.1, 6.9], "bonds_at_the_saddle": "Al–C 2.56 Å", "log10_prefactor": 11.6}, {"step": "Al(hfac)* + CH3* → Al(hfac)(CH3)*", "rev-vdW-DF2": [-0.58, 0.31, 9.1, 9.6, 10.0], "r²SCAN+rVV10": [-0.44, 0.34, 8.7, 9.4, 9.8], "optB88-vdW": [-0.7, 0.25, 9.6, 10.1, 10.4], "RPBE": [-0.48, 0.35, 8.6, 9.2, 9.7], "bonds_at_the_saddle": "Al–C 2.70 Å", "log10_prefactor": 12.3}, {"step": "Al(hfac)(CH3)* + CH3* → Al(hfac)(CH3)2*", "note": "Its lowest proposed path had no saddle. Any further barrier is the height of a pose on that path over the lowest one.", "rev-vdW-DF2": [0.34, 1.19, -1.3, 0.9, 2.4], "r²SCAN+rVV10": [0.44, 1.04, 0.3, 2.2, 3.6], "optB88-vdW": [0.33, 1.29, -2.4, 0.0, 1.7], "RPBE": [0.53, 1.39, -3.4, -0.9, 0.9], "log10_prefactor": 11.4}, {"step": "Al(hfac)(CH3)2* → Al(hfac)(CH3)2(g)", "rev-vdW-DF2": [1.76, 1.76, 1.7, 4.9, 7.2], "r²SCAN+rVV10": [2.02, 2.02, -1.1, 2.6, 5.2], "optB88-vdW": [1.98, 1.98, -0.6, 3.0, 5.5], "RPBE": [-0.28, 0.0, 13.0, 13.1, 13.1], "log10_prefactor": 20.4}, {"step": "Al(s) → Al*", "times": "4", "values": "as above"}, {"step": "Al* + CH3* → Al(CH3)*", "times": "4", "rev-vdW-DF2": [-0.08, 0.68, 5.0, 6.3, 7.2], "r²SCAN+rVV10": [0.01, 0.91, 2.7, 4.3, 5.5], "optB88-vdW": [-0.08, 0.68, 5.1, 6.3, 7.2], "RPBE": [-0.22, 0.72, 4.7, 6.0, 6.9], "bonds_at_the_saddle": "Al–C 2.40 Å", "log10_prefactor": 12.3}]}, {"dose": "H2", "sum": "7 Al(CH3)* → 5 Al(s) + 2 Al* + 7/3 CH3CCH(g) + 35/6 H2(g)", "steps": [{"step": "Al(CH3)* → Al* + CH3*", "times": "7", "rev-vdW-DF2": [0.08, 0.76, 3.6, 5.0, 6.0], "r²SCAN+rVV10": [-0.01, 0.9, 2.2, 3.8, 5.0], "optB88-vdW": [0.08, 0.76, 3.7, 5.0, 6.0], "RPBE": [0.22, 0.94, 1.7, 3.4, 4.6], "bonds_at_the_saddle": "Al–C 2.40 Å", "log10_prefactor": 11.7}, {"step": "CH3* → CH2* + H*", "times": "7", "rev-vdW-DF2": [0.57, 1.35, -0.9, 1.4, 3.0], "r²SCAN+rVV10": [0.5, 1.33, -0.6, 1.6, 3.2], "optB88-vdW": [0.6, 1.42, -1.6, 0.8, 2.5], "RPBE": [0.72, 1.47, -2.1, 0.4, 2.2], "bonds_at_the_saddle": "C–H 1.92 Å", "log10_prefactor": 13.3}, {"step": "CH2* → CH* + H*", "times": "7", "rev-vdW-DF2": [0.31, 1.15, 1.8, 3.7, 5.1], "r²SCAN+rVV10": [0.26, 1.09, 2.3, 4.2, 5.5], "optB88-vdW": [0.29, 1.19, 1.3, 3.3, 4.8], "RPBE": [0.43, 1.21, 1.1, 3.1, 4.6], "bonds_at_the_saddle": "C–H 1.76 Å", "log10_prefactor": 13.8}, {"step": "CH* → C* + H*", "times": "7/3", "rev-vdW-DF2": [0.3, 1.31, 0.6, 2.8, 4.4], "r²SCAN+rVV10": [0.26, 1.44, -0.7, 1.8, 3.5], "optB88-vdW": [0.3, 1.31, 0.6, 2.8, 4.4], "RPBE": [0.29, 1.39, -0.2, 2.1, 3.8], "bonds_at_the_saddle": "C–H 1.75 Å", "log10_prefactor": 14.4}, {"step": "CH* + C* → CHC*", "times": "7/3", "rev-vdW-DF2": [-0.4, 0.79, 4.8, 6.3, 7.3], "r²SCAN+rVV10": [-0.51, 0.79, 4.8, 6.3, 7.3], "optB88-vdW": [-0.33, 0.81, 4.6, 6.1, 7.1], "RPBE": [-0.42, 0.73, 5.4, 6.8, 7.7], "bonds_at_the_saddle": "C–C 2.33 Å", "log10_prefactor": 13.2}, {"step": "CHC* → C2* + H*", "times": "7/3", "rev-vdW-DF2": [0.51, 1.42, -0.6, 1.8, 3.5], "r²SCAN+rVV10": [0.44, 1.54, -1.9, 0.8, 2.7], "optB88-vdW": [0.47, 1.35, 0.1, 2.4, 4.1], "RPBE": [0.6, 1.53, -1.8, 0.9, 2.7], "bonds_at_the_saddle": "C–H 1.72 Å", "log10_prefactor": 14.3}, {"step": "C2* + CH* → CHCC*", "times": "7/3", "rev-vdW-DF2": [-0.94, 0.48, 7.7, 8.6, 9.2], "r²SCAN+rVV10": [-0.86, 0.51, 7.3, 8.3, 8.9], "optB88-vdW": [-0.87, 0.5, 7.4, 8.4, 9.0], "RPBE": [-1.16, 0.4, 8.5, 9.2, 9.7], "bonds_at_the_saddle": "C–C 2.09 Å", "log10_prefactor": 12.7}, {"step": "CHCC* + H* → CH2CC*", "times": "7/3", "rev-vdW-DF2": [-0.39, 1.08, 2.2, 4.1, 5.5], "r²SCAN+rVV10": [-0.22, 1.17, 1.2, 3.3, 4.8], "optB88-vdW": [-0.38, 1.14, 1.6, 3.6, 5.0], "RPBE": [-0.4, 0.96, 3.5, 5.2, 6.4], "bonds_at_the_saddle": "C–H 1.73 Å", "log10_prefactor": 13.6}, {"step": "CH2CC* + H* → CH3CC*", "times": "7/3", "rev-vdW-DF2": [-0.13, 1.04, 2.2, 4.1, 5.5], "r²SCAN+rVV10": [-0.13, 1.08, 1.7, 3.8, 5.2], "optB88-vdW": [-0.13, 1.1, 1.6, 3.6, 5.0], "RPBE": [-0.22, 1.07, 1.9, 3.9, 5.3], "bonds_at_the_saddle": "C–H 1.61 Å", "log10_prefactor": 13.3}, {"step": "CH3CC* + H* → CH3CCH*", "times": "7/3", "rev-vdW-DF2": [-0.72, 0.99, 3.0, 4.8, 6.1], "r²SCAN+rVV10": [-0.6, 1.12, 1.6, 3.7, 5.1], "optB88-vdW": [-0.75, 0.99, 3.0, 4.8, 6.1], "RPBE": [-0.95, 0.83, 4.7, 6.2, 7.3], "bonds_at_the_saddle": "C–H 1.82 Å", "log10_prefactor": 13.5}, {"step": "CH3CCH* → CH3CCH(g)", "times": "7/3", "rev-vdW-DF2": [1.93, 1.93, -2.5, 0.9, 3.3], "r²SCAN+rVV10": [2.13, 2.13, -4.7, -0.9, 1.8], "optB88-vdW": [1.95, 1.95, -2.8, 0.7, 3.1], "RPBE": [1.22, 1.22, 5.1, 7.2, 8.6], "log10_prefactor": 17.9}, {"step": "2 H* → H2*", "times": "35/6", "rev-vdW-DF2": [0.45, 1.13, 1.8, 3.9, 5.4], "r²SCAN+rVV10": [0.78, 1.2, 1.1, 3.3, 4.8], "optB88-vdW": [0.41, 1.2, 1.1, 3.3, 4.9], "RPBE": [0.34, 1.17, 1.5, 3.6, 5.1], "bonds_at_the_saddle": "H–H 1.23 Å", "log10_prefactor": 13.9}, {"step": "H2* → H2(g)", "times": "35/6", "rev-vdW-DF2": [0.04, 0.04, 11.5, 11.4, 11.4], "r²SCAN+rVV10": [0.04, 0.04, 11.6, 11.5, 11.4], "optB88-vdW": [0.06, 0.06, 11.4, 11.3, 11.3], "RPBE": [-0.01, 0.0, 12.1, 11.9, 11.7], "log10_prefactor": 11.8}, {"step": "Al* → Al(s)", "times": "5", "reaction_energy_eV": {"rev-vdW-DF2": -0.02, "r²SCAN+rVV10": 0.05, "optB88-vdW": -0.02, "RPBE": -0.04}}]}]}, "competing_reactions": {"fastest_steps_of_each_reactant_and_ligand": {"Cu(hfac)(vtms)*": [{"step": "Cu(hfac)(vtms)* → Cu(vtms)* + hfac*", "values": "as above"}, {"step": "Cu(hfac)(vtms)* → Cu(hfac)* + vtms*", "rev-vdW-DF2": [-0.89, 0.24, 10.6, 11.0, 11.4], "r²SCAN+rVV10": [-1.03, 0.25, 10.4, 10.9, 11.3], "optB88-vdW": [-0.76, 0.25, 10.5, 11.0, 11.3], "RPBE": [-0.45, 0.2, 11.0, 11.4, 11.7], "bonds_at_the_saddle": "Cu–C 2.54 Å", "log10_prefactor": 13.1}, {"step": "Cu(hfac)(vtms)* + H* → Cu(vtms)* + Hhfac*", "note": "Its top isn't a converged saddle, but is held where a learned potential's was.", "rev-vdW-DF2": [-0.34, 0.75, 5.8, 7.2, 8.1], "r²SCAN+rVV10": [-0.51, 1.2, 1.1, 3.3, 4.8], "optB88-vdW": [-0.09, 0.84, 4.9, 6.4, 7.5], "RPBE": [-0.13, 1.02, 3.0, 4.8, 6.1], "log10_prefactor": 13.8}, {"step": "Cu(hfac)(vtms)* → Cu(hfac)(vtms)(g)", "rev-vdW-DF2": [2.15, 2.15, -4.1, -0.2, 2.5], "r²SCAN+rVV10": [2.47, 2.47, -7.5, -3.0, 0.1], "optB88-vdW": [2.48, 2.48, -7.6, -3.1, 0.0], "RPBE": [0.21, 0.21, 13.0, 13.1, 13.1], "log10_prefactor": 18.7}], "Al(CH3)3*": [{"step": "Al(CH3)3* → Al(CH3)2* + CH3*", "rev-vdW-DF2": [-0.31, 0.02, 12.6, 12.6, 12.7], "r²SCAN+rVV10": [-0.38, 0.01, 12.7, 12.7, 12.7], "optB88-vdW": [-0.32, 0.01, 12.7, 12.7, 12.7], "RPBE": [-0.43, 0.01, 12.7, 12.7, 12.7], "bonds_at_the_saddle": "Al–C 2.79 Å", "log10_prefactor": 12.8}, {"step": "Al(CH3)3* → Al(CH3)3(g)", "rev-vdW-DF2": [0.87, 0.87, 8.7, 10.1, 11.1], "r²SCAN+rVV10": [1.08, 1.08, 6.4, 8.3, 9.5], "optB88-vdW": [0.9, 0.9, 8.4, 9.9, 10.9], "RPBE": [0.03, 0.03, 13.0, 13.1, 13.1], "log10_prefactor": 17.8}], "H2*": [{"step": "H2* → H2(g)", "values": "as above"}, {"step": "H2* → 2 H*", "rev-vdW-DF2": [-0.45, 0.68, 3.5, 4.6, 5.3], "r²SCAN+rVV10": [-0.78, 0.42, 6.2, 6.8, 7.3], "optB88-vdW": [-0.41, 0.79, 2.3, 3.6, 4.5], "RPBE": [-0.34, 0.83, 2.0, 3.3, 4.3], "bonds_at_the_saddle": "H–H 1.23 Å", "log10_prefactor": 10.6}], "vtms*": [{"step": "vtms* → vtms(g)", "values": "as above"}, {"step": "vtms* → Si(CH3)3* + CH2CH*", "rev-vdW-DF2": [0.06, 1.19, -0.6, 1.6, 3.2], "r²SCAN+rVV10": [-0.11, 1.13, 0.1, 2.2, 3.7], "optB88-vdW": [0.13, 1.31, -1.8, 0.6, 2.3], "RPBE": [0.03, 1.38, -2.5, 0.0, 1.8], "bonds_at_the_saddle": "C–Si 2.52 Å", "log10_prefactor": 12.2}, {"step": "vtms* → Si(CH3)2(CHCH2)* + CH3*", "rev-vdW-DF2": [0.2, 1.44, -2.0, 0.6, 2.5], "r²SCAN+rVV10": [0.04, 1.28, -0.4, 2.0, 3.7], "optB88-vdW": [0.24, 1.55, -3.2, -0.3, 1.7], "RPBE": [0.37, 1.65, -4.2, -1.2, 1.0], "bonds_at_the_saddle": "Si–C 2.48 Å", "log10_prefactor": 13.3}], "hfac*": [{"step": "hfac* → CF2C(O)CHC(CF3)O* + F*", "rev-vdW-DF2": [-1.23, 0.25, 10.7, 11.1, 11.4], "r²SCAN+rVV10": [-1.19, 0.29, 10.3, 10.8, 11.2], "optB88-vdW": [-1.32, 0.21, 11.2, 11.5, 11.8], "RPBE": [-1.88, 0.27, 10.5, 11.0, 11.3], "bonds_at_the_saddle": "C–F 1.96 Å", "log10_prefactor": 13.3}, {"step": "hfac* → CF3CCHC(CF3)O* + O*", "note": "In DFT further bonds parted beyond its top.", "rev-vdW-DF2": [-1.4, 0.42, 9.0, 9.7, 10.2], "r²SCAN+rVV10": [-1.34, 0.51, 8.0, 8.9, 9.5], "optB88-vdW": [-1.56, 0.36, 9.6, 10.2, 10.6], "RPBE": [-1.53, 0.56, 7.5, 8.5, 9.2], "bonds_at_the_saddle": "C–O 1.84 Å", "log10_prefactor": 13.4}, {"step": "hfac* → CF3C(O)CC(CF3)O* + H*", "rev-vdW-DF2": [0.4, 1.56, -1.8, 0.8, 2.7], "r²SCAN+rVV10": [0.22, 1.52, -1.3, 1.3, 3.1], "optB88-vdW": [0.38, 1.63, -2.5, 0.2, 2.2], "RPBE": [0.41, 1.61, -2.3, 0.4, 2.4], "bonds_at_the_saddle": "C–H 1.63 Å", "log10_prefactor": 14.6}], "CH3*": [{"step": "CH3* → CH2* + H*", "values": "as above"}, {"step": "CH3* → CH3(g)", "rev-vdW-DF2": [2.19, 2.19, -6.5, -2.7, 0.0], "r²SCAN+rVV10": [2.18, 2.18, -6.4, -2.6, 0.1], "optB88-vdW": [2.18, 2.18, -6.4, -2.6, 0.0], "RPBE": [1.79, 1.79, -2.3, 0.8, 2.9], "log10_prefactor": 16.6}]}, "the_precursor_alone": {"about": "One dose and purge of the precursor on the clean face at 400 °C, in rev-vdW-DF2's simulation.", "gases_given_off_less_taken_up_per_nm2": {"Cu(hfac)(vtms)(g)": -1.2, "vtms(g)": 1.2}, "left_on_each_nm2": {"F*": 7.3, "Al*": 4.3, "O*": 2.1, "CCCHCC*": 0.86, "Cu*": 0.63, "CCCHC(C)O*": 0.35}, "one_of_its_routes": "CuAl2(s) + Cu(hfac)(vtms)(g) → 2 CuAl(s) + vtms(g) + CCCHC(C)O* + 6 F* + O*", "steps": [{"step": "Cu(hfac)(vtms)(g) → Cu(hfac)(vtms)*", "values": "as above"}, {"step": "Cu(hfac)(vtms)* → Cu(vtms)* + hfac*", "values": "as above"}, {"step": "hfac* → CF2C(O)CHC(CF3)O* + F*", "values": "as above"}, {"step": "CF2C(O)CHC(CF3)O* → CF3C(O)CHC(CF)O* + F*", "rev-vdW-DF2": [-2.23, 0.25, 9.6, 10.0, 10.2], "r²SCAN+rVV10": [-2.35, 0.23, 9.8, 10.1, 10.3], "optB88-vdW": [-2.3, 0.21, 10.0, 10.3, 10.4], "RPBE": [-2.09, 0.58, 6.1, 7.0, 7.7], "bonds_at_the_saddle": "C–F 1.57 Å", "log10_prefactor": 12.1}, {"step": "CF3C(O)CHC(CF)O* → CF2C(O)CHC(CF)O* + F*", "rev-vdW-DF2": [-0.65, 0.61, 6.7, 7.7, 8.5], "r²SCAN+rVV10": [-0.86, 0.71, 5.5, 6.8, 7.7], "optB88-vdW": [-0.73, 0.58, 7.0, 8.0, 8.7], "RPBE": [-0.32, 0.84, 4.2, 5.7, 6.8], "bonds_at_the_saddle": "C–F 1.67 Å", "log10_prefactor": 13.1}, {"step": "CF2C(O)CHC(CF)O* → CC(O)CHC(CF2)O* + F*", "rev-vdW-DF2": [-2.23, 0.18, 11.1, 11.3, 11.5], "r²SCAN+rVV10": [-2.35, 0.39, 8.9, 9.5, 9.9], "optB88-vdW": [-2.3, 0.12, 11.8, 11.9, 12.0], "RPBE": [-2.06, 0.28, 10.0, 10.5, 10.8], "bonds_at_the_saddle": "C–F 1.75 Å", "log10_prefactor": 12.9}, {"step": "Cu(vtms)* → Cu* + vtms*", "values": "as above"}, {"step": "CC(O)CHC(CF2)O* → CCCHC(CF2)O* + O*", "rev-vdW-DF2": [-1.09, 0.8, 5.4, 6.9, 7.9], "r²SCAN+rVV10": [-0.86, 1.1, 2.2, 4.3, 5.7], "optB88-vdW": [-1.24, 0.71, 6.3, 7.6, 8.6], "RPBE": [-0.98, 0.67, 6.7, 8.0, 8.9], "bonds_at_the_saddle": "C–O 1.97 Å", "log10_prefactor": 13.9}, {"step": "vtms* → vtms(g)", "values": "as above"}, {"step": "CCCHC(CF2)O* → CCCHC(CF)O* + F*", "rev-vdW-DF2": [-1.53, 0.48, 7.6, 8.4, 9.0], "r²SCAN+rVV10": [-1.96, 0.33, 9.3, 9.8, 10.1], "optB88-vdW": [-1.62, 0.47, 7.8, 8.6, 9.1], "RPBE": [-1.38, 0.8, 4.2, 5.6, 6.6], "bonds_at_the_saddle": "C–F 1.73 Å", "log10_prefactor": 12.6}, {"step": "CCCHC(CF)O* → CCCHC(C)O* + F*", "rev-vdW-DF2": [-1.94, 5.5, 6.7, 7.6], "r²SCAN+rVV10": [-2.04, 0.83, 4.0, 5.5, 6.5], "optB88-vdW": [-2.03, 0.63, 6.2, 7.3, 8.0], "RPBE": [-2.03, 0.98, 2.5, 4.2, 5.4], "bonds_at_the_saddle": "C–F 1.71 Å", "log10_prefactor": 12.8}, {"step": "Cu* → Cu(s)", "values": "as above"}, {"step": "CuAl2(s) → CuAl(s) + Al*", "reaction_energy_eV": {"rev-vdW-DF2": 0.08, "r²SCAN+rVV10": -0.05, "optB88-vdW": 0.08, "RPBE": 0.08}}, {"step": "Cu(s) + Al* → CuAl(s)", "reaction_energy_eV": {"rev-vdW-DF2": -0.46, "r²SCAN+rVV10": -0.43, "optB88-vdW": -0.48, "RPBE": -0.46}}]}, "by_thermodynamics": {"about": "Each reactant's most favourable overall reaction by itself or with the film, whatever its rate, among the calculated solids and this network's gases, by rev-vdW-DF2's free energy at 300 °C.", "Cu(hfac)(vtms)": {"reaction": "49/3 CuAl2(s) + Cu(hfac)(vtms)(g) → 2/3 Al2O3(s) + 3 Al4C3(s) + 2 AlF3(s) + 52/3 CuAl(s) + SiC(s) + 13/2 H2(g)", "electronic energy, and free energy at 200, 300 and 400 °C with each gas at 1 bar, in eV": {"rev-vdW-DF2": [-26.06, -28.66, -28.89, -29.12], "r²SCAN+rVV10": [-29.19, -31.79, -32.02, -32.25], "optB88-vdW": [-29.01, -31.61, -31.84, -32.07], "RPBE": [-19.35, -21.95, -22.18, -22.41]}, "agreement": "The functionals agree on the sign at 300 °C, where they differ by up to 9.84 eV, or 34% of its mean size."}, "Al(CH3)3": {"reaction": "3 CuAl2(s) + Al(CH3)3(g) → Al4C3(s) + 3 CuAl(s) + 9/2 H2(g)", "electronic energy, and free energy at 200, 300 and 400 °C with each gas at 1 bar, in eV": {"rev-vdW-DF2": [-0.13, -2.18, -2.44, -2.7], "r²SCAN+rVV10": [-0.29, -2.34, -2.6, -2.87], "optB88-vdW": [-0.52, -2.57, -2.83, -3.1], "RPBE": [1.31, -0.74, -1.0, -1.27]}, "agreement": "The functionals agree on the sign at 300 °C, where they differ by up to 1.83 eV, or 83% of its mean size."}, "H2": "none"}, "decomposition_in_the_gas": {"method": "Single points in Gaussian bases in our DFT code, on PBE0-D3(BJ) structures, for the single steps that a search with the learned potential OrbMol-v2 found likeliest. Saddles have transition-state theory's rates, and bonds that break without one a ceiling, from rejoining at every collision. The rates are for 10 Pa of the vapour in 100 Pa of N2, and are forward ones alone, so less is lost where the products rejoin. Surfaces, chains and routes of several steps aren't counted, and can be far faster. Against 5 measured rates of silanes' and aluminium alkyls' eliminations at high pressure, the rates were off by a mean factor of 18.1 in ωB97M-V, 19.8 in PBE0-D3(BJ) and 86.0 in r²SCAN-D4. As free-energy barriers, in ωB97M-V, 8 differences between them of over 0.2 eV (0.68 on average) were 29% off, and 100% had the right sign. So ωB97M-V missed our pass mark (tenfold, with differences under 50% off and 85% right in sign). No transition metal's rate was checked, nor the slowing at low pressure. These rates aren't in the simulation.", "Cu(hfac)(vtms)": {"fastest_at_400_°C": "Cu(hfac)(vtms) → Cu(hfac) + vtms", "log10 of a ceiling on the calculated channels' forward rate per second at 200, 300 and 400 °C": {"ωB97M-V": [1.1, 4.4, 6.4], "PBE0-D3(BJ)": [-0.4, 3.1, 5.6], "r²SCAN-D4": [-4.1, 0.1, 3.0], "ωB97M(2)": [-2.0, 1.8, 4.5], "CCSD(T)": [-1.2, 2.4, 5.0]}}, "Al(CH3)3": {"fastest_at_400_°C": "Al(CH3)3 → Al(CH3)2 + CH3", "log10 of a ceiling on the calculated channels' forward rate per second at 200, 300 and 400 °C": {"ωB97M-V": [-21.6, -14.8, -9.9], "PBE0-D3(BJ)": [-18.9, -12.6, -8.1], "r²SCAN-D4": [-17.6, -11.4, -7.1], "ωB97M(2)": [-21.1, -14.3, -9.6], "CCSD(T)": [-20.3, -13.7, -9.0]}}, "H2": {"fastest_at_400_°C": "H2 → 2 H", "log10 of a ceiling on the calculated channels' forward rate per second at 200, 300 and 400 °C": {"ωB97M-V": [-39.8, -31.6, -25.8], "PBE0-D3(BJ)": [-38.0, -30.1, -24.5], "r²SCAN-D4": [-39.4, -31.3, -25.6], "ωB97M(2)": [-39.8, -31.6, -25.8], "CCSD(T)": [-40.2, -31.9, -26.1]}}}}, "simulated_growth": {"about": "Simulated every 25 °C. Growth is the metal's atoms a nm² in the last cycle, and counts from 0.15. It's unlimited, as in chemical vapour deposition, if it's over 30 or if a dose of the precursor by itself still deposits over a quarter as much after 200 to 1,900 s of it, on the shared steps, which lack any traps or routes that this cycle's add. That deposit may then still be changing, by tenfold or more. What one reactant deposits otherwise is named at about that share, and etching is a net loss of the metal. Such rates assume an endless supply of gas. Self-limited growth needn't be saturated, since the cycle may clear the residues that stop a reactant by itself. A window is where growth is self-limited, the metal's share of the deposit is within 9 at.% of the film's, the precursor doesn't go on depositing with its residues, and no foreign solid is named. One is named only if it's favoured at the end of every dose (in unlimited growth, of the precursor's), among the elements and the incomplete set of compounds, nearly all binary, that were calculated. The face also has to hold over one atom a nm² of each of its foreign elements, even if only in whole ligands, so a solid may be favoured within a window too. Of several, the one that gains most for each of its atoms is named, though another may be more stable. All four functionals put every checked deposition from a halide, a carbonyl or RuO4 too far uphill, by about half of its enthalpy's mean size, so a lack of growth, or etching, may be false even where they agree.", "doubt": "As the precursor lands, a ligand already lets go of much of its hold on the metal, so its binding includes that, and its first barriers aren't those of the whole molecule. Whether a search finds such a form is partly chance, and can make similar precursors' binding differ by over 2 eV. The precursor's carbon has no sink in the model's main runs, so any that stays shuts the face, and limits the growth by assumption. A lack of deposition by the precursor alone, or a window's upper end, is therefore no sign that it's stable. In the other limit, if its carbon can also become graphite with no barrier, which may be too easy, the precursor alone still stops up to 650 °C in rev-vdW-DF2. Other residues, or fragments that don't reach bare C, can still shut the face, so that is no sign of stability either. Near or below the simulated amounts of F* and O*, DFT's layers rebuild the face or react, so their saturation is unsure, and a real face may go on reacting.", "rev-vdW-DF2": {"outcomes": {"50 to 100 °C": "no growth of CuAl2, with solid AlF3 favoured", "125 to 325 °C": "no growth of CuAl2, with solid C favoured", "350 °C": "no growth of CuAl2, with solid Al2O3 favoured", "375 to 550 °C": "the cycles deposit an excess of the co-reactant's metal, with solid Al2O3 favoured", "575 to 600 °C": "the cycles deposit an excess of the co-reactant's metal, off the film's composition, with solid Al2O3 favoured", "625 to 650 °C": "the cycles deposit an excess of the co-reactant's metal, off the film's composition, with solid Al2O3 favoured; the co-reactant by itself, from the clean face, goes on depositing its own metal"}, "°C": [100, 150, 200, 250, 300, 350, 400], "Cu in a cycle": [0, -0.0071, 0, 0, 0.023, 0.088, 0], "Al in a cycle": [0, -0.047, 0, 0, 0.029, 0.38, 3.5], "Cu from the precursor alone, with no sink for its carbon": [0, 0, 0, 0, 0, 0, 0], "Cu from the precursor alone, if its residues can form solids, and its carbon graphite, with no barrier": [0, 0, 0, 0, 0, 0, 0], "still_changing_in_the_last_cycle": "175 and 350 to 400 °C", "C left in broken ligands by its first dose": [8.1, 7.2, 6.5, 6.2, 6.2, 6.1, 6.0], "at_350_°C_where_the_cycles_give_no_growth": {"left_on_each_nm2": {"Al*": 13, "O*": 11, "F*": 2.2, "CCCHCC*": 0.084}, "most_limiting_step": "Al* + hfac* → Al(hfac)*, in the dose and purge of Cu(hfac)(vtms). Its barrier on the bare face is 0.84 eV. Made ten times faster both ways, it raises the growth a few cycles later from 0.08 to 0.49, the most of 1 tried that pile up no residue. Over the last 20 of 200 more cycles the mean growth is 0.074 with that haste, and 0.0083 without."}}, "r²SCAN+rVV10": {"outcomes": {"50 to 125 °C": "no growth of CuAl2, with solid AlF3 favoured", "150 °C": "no growth of CuAl2, with solid AlF3 favoured; the co-reactant by itself, from the clean face, goes on depositing its own metal", "175 to 275 °C": "no growth of CuAl2, with solid C favoured; the co-reactant by itself, from the clean face, goes on depositing its own metal", "300 °C": "no growth of CuAl2, with solid Al2O3 favoured; the co-reactant by itself, from the clean face, goes on depositing its own metal", "325 to 375 °C": "growth, off the film's composition, with solid Al2O3 favoured; the co-reactant by itself, from the clean face, goes on depositing its own metal", "400 to 475 °C": "the cycles deposit an excess of the co-reactant's metal, with solid C favoured; the co-reactant by itself, from the clean face, goes on depositing its own metal", "500 to 625 °C": "the cycles deposit an excess of the co-reactant's metal, with solid Al2O3 favoured; the co-reactant by itself, from the clean face, goes on depositing its own metal", "650 °C": "the cycles deposit an excess of the co-reactant's metal, off the film's composition, with solid Al2O3 favoured; the co-reactant by itself, from the clean face, goes on depositing its own metal"}, "°C": [100, 150, 200, 250, 300, 350, 400], "Cu in a cycle": [0, 0, 0.037, 0, 0.12, 0.27, 0], "Al in a cycle": [0, 0, 0.055, 0.012, 0.72, 8.7, 69], "Cu from the precursor alone, with no sink for its carbon": [0, 0, 0, 0, 0, 0, 0], "Cu from the precursor alone, if its residues can form solids, and its carbon graphite, with no barrier": [0, 0, 0, 0, 0, 0, 0], "atoms from Al(CH3)3 alone, in one dose after a long exposure of the clean face": [0, 0.35, 7.8, 95, 680, 3700, 15000], "still_changing_in_the_last_cycle": "175 to 200, 275 and 350 to 375 °C", "C left in broken ligands by its first dose": [9.2, 7.8, 7.2, 7.1, 7.0, 6.5, 6.1], "at_300_°C_where_the_cycles_give_no_growth": {"left_on_each_nm2": {"Al*": 13, "F*": 5.4, "O*": 2.9, "CCCHCC*": 1.4}, "most_limiting_step": "Al* + hfac* → Al(hfac)*, in the dose and purge of Cu(hfac)(vtms). Its barrier on the bare face is 0.98 eV. Made ten times faster both ways, it raises the growth a few cycles later from 0.12 to 0.55, the most of 21 tried that pile up no residue. Over the last 20 of 200 more cycles the mean growth is 0.53 with that haste, and 0.12 without."}}, "optB88-vdW": {"outcomes": {"50 to 100 °C": "no growth of CuAl2, with solid AlF3 favoured", "125 to 275 °C": "no growth of CuAl2, with solid C favoured", "300 to 375 °C": "no growth of CuAl2, with solid Al2O3 favoured", "400 to 550 °C": "the cycles deposit an excess of the co-reactant's metal, with solid Al2O3 favoured", "575 °C": "the cycles deposit an excess of the co-reactant's metal, off the film's composition, with solid Al2O3 favoured", "600 to 650 °C": "the cycles deposit an excess of the co-reactant's metal, off the film's composition, with solid Al2O3 favoured; the co-reactant by itself, from the clean face, goes on depositing its own metal"}, "°C": [100, 150, 200, 250, 300, 350, 400], "Cu in a cycle": [0, 0, -0.0098, 0, 0, 0.024, 0.064], "Al in a cycle": [0, -0.005, -0.024, 0, 0.01, 0.26, 2.8], "Cu from the precursor alone, with no sink for its carbon": [0, 0, 0, 0, 0, 0, 0], "Cu from the precursor alone, if its residues can form solids, and its carbon graphite, with no barrier": [0, 0, 0, 0, 0, 0, 0], "still_changing_in_the_last_cycle": "175 to 225, 325 and 400 to 475 °C", "C left in broken ligands by its first dose": [7.4, 6.5, 6.2, 6.2, 6.2, 6.2, 6.1], "at_375_°C_where_the_cycles_give_no_growth": {"left_on_each_nm2": {"Al*": 13, "O*": 6.9, "F*": 6.1}, "most_limiting_step": "Al* + hfac* → Al(hfac)*, in the dose and purge of Cu(hfac)(vtms). Its barrier on the bare face is 0.83 eV. Made ten times faster both ways, it raises the growth a few cycles later from 0.044 to 0.3, the most of 1 tried that pile up no residue. Over the last 20 of 200 more cycles the mean growth is 0.17 with that haste, and 0.023 without."}}, "RPBE": {"outcomes": {"50 °C": "no growth of CuAl2, with solid Al2O3 favoured", "75 to 250 °C": "no growth of CuAl2, with solid C favoured", "275 °C": "no growth of CuAl2, with solid Al2O3 favoured", "300 °C": "no growth of CuAl2, with solid Al2O3 favoured; the co-reactant by itself, from the clean face, goes on depositing its own metal", "325 °C": "the cycles deposit an excess of the co-reactant's metal, with solid Al2O3 favoured; the co-reactant by itself, from the clean face, goes on depositing its own metal", "350 to 375 °C": "the cycles deposit an excess of the co-reactant's metal, with solid Al2O3 favoured", "400 to 550 °C": "the cycles deposit an excess of the co-reactant's metal, with solid Al2O3 favoured; the co-reactant by itself, from the clean face, goes on depositing its own metal", "575 to 600 °C": "the cycles deposit an excess of the co-reactant's metal, off the film's composition, with solid Al2O3 favoured; the co-reactant by itself, from the clean face, goes on depositing its own metal", "625 to 650 °C": "the cycles deposit an excess of the co-reactant's metal, off the film's composition; the co-reactant by itself, from the clean face, goes on depositing its own metal"}, "°C": [100, 150, 200, 250, 300, 350, 400], "Cu in a cycle": [0, 0, 0, 0, 0, 0.011, 0.023], "Al in a cycle": [0, 0, 0, 0, 0.26, 3.4, 27], "Cu from the precursor alone, with no sink for its carbon": [0, 0, 0, 0, 0, 0, 0], "Cu from the precursor alone, if its residues can form solids, and its carbon graphite, with no barrier": [0, 0, 0, 0, 0, 0, 0], "atoms from Al(CH3)3 alone, in one dose after a long exposure of the clean face": [0, 0, 0, 0, 0.29, 0.14, 4.5], "still_changing_in_the_last_cycle": "275 and 400 to 475 °C", "C left in broken ligands by its first dose": [2.0, 2.3, 1.6, 1.4, 1.4, 1.5, 1.5], "at_300_°C_where_the_cycles_give_no_growth": {"left_on_each_nm2": {"Al*": 13, "F*": 5.3, "O*": 2.2}, "most_limiting_step": "The face is still slowly filling with O, of which the doses remove less than they bring."}}, "rev-vdW-DF2, if every adsorbate crowds every other": {"50 to 175 °C": "no growth of CuAl2, with solid AlF3 favoured", "200 to 400 °C": "no growth of CuAl2, with solid C favoured", "425 to 475 °C": "the cycles deposit an excess of the co-reactant's metal, with solid C favoured", "500 to 550 °C": "the cycles deposit an excess of the co-reactant's metal, with solid Al2O3 favoured", "575 to 625 °C": "the cycles deposit an excess of the co-reactant's metal, off the film's composition, with solid Al2O3 favoured; the co-reactant by itself, from the clean face, goes on depositing its own metal", "650 °C": "the cycles deposit an excess of the co-reactant's metal, off the film's composition; the co-reactant by itself, from the clean face, goes on depositing its own metal"}}, "one_simulated_cycle": {"about": "Cycle 100 of rev-vdW-DF2's simulation at 400 °C, on each nm². Only the largest amounts are given.", "doses": [{"dose": "Cu(hfac)(vtms)", "gases_given_off_less_taken_up": {}, "left_after_its_purge": {"O*": 14, "Al*": 13}, "change_in_solids": {}}, {"dose": "Al(CH3)3", "gases_given_off_less_taken_up": {"CH3(g)": 11, "Al(CH3)3(g)": -3.9, "AlH(CH3)2(g)": 0.4}, "left_after_its_purge": {"O*": 14, "Al*": 13}, "change_in_solids": {"Al(s)": 3.5}}, {"dose": "H2", "gases_given_off_less_taken_up": {"H2(g)": -0.096, "CH3CCH(g)": 0.034, "C2H2(g)": 0.01, "CH3(g)": 0.0087}, "left_after_its_purge": {"O*": 14, "Al*": 13}, "change_in_solids": {}}]}, "simulated_window_up_to_400_°C": {"rev-vdW-DF2": "none", "r²SCAN+rVV10": "none", "optB88-vdW": "none", "RPBE": "none", "agreement": "No functional has one.", "rev-vdW-DF2, if every adsorbate crowds every other": "none"}}